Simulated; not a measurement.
{"series": "Knocking Ti, kicked with any ligands of its own, off TiN, along the normal", "what_changes": "the face and its ending, and with them the slab", "about": "These values are gathered from the members' own records, and the series may have further members that aren't given here. A pair of members is compared in the methods that have both. The methods disagree on it if two put it in opposite orders, each by more than any stated margin, and it's otherwise too close to tell if one is within that margin. Signs are counted likewise. A percentage is null where the mean size is within the margin. Agreement between methods doesn't show that they're right.", "quantities": [{"quantity": "the least kick that takes it off, in eV", "methods_and_checks": ["Molecular dynamics in r²SCAN in VASP, on few k-points, with each threshold found to within 3%. Where surfaces are compared, each has one site, chosen for its few bonds to the host, and beside a foreign atom if any is. It needn't be the easiest site. A group's atoms all get the same velocity, and the threshold for a recoil of just one of them could be quite different. A sample was searched again in other functionals. Three thresholds in r²SCAN were checked against electron-beam damage. A threshold's largest part is the energy to free an atom, which was checked by 24 elements' cohesive energies, without zero-point or spin–orbit terms. In r²SCAN those are a mean of 0.36 eV (6%) off, and the differences between elements 0.51 eV (25%), of which 94% have the right sign. The three thresholds meet the marks that were set beforehand, and those differences miss theirs, of 20%. Neither check has a surface of this sort, so it's unchecked."], "members": [{"member": "TiN(111), with a full layer of F in the places of the next N: Ti from atom 72, with 6 bonds to F and N", "note": "The search was stopped unfinished, for want of computing time. A kick of 8.702 eV took the Ti off, as Ti. The threshold may be much lower. It probably has to squeeze past another atom. Its own record lists doubts."}, {"member": "TiN(111), with a full layer of NH in the places of the next N: Ti from atom 72, with 6 bonds to N", "note": "The search was stopped unfinished, for want of computing time. A kick of 15.91 eV took the Ti off, as Ti. The threshold may be much lower. It probably has to squeeze past another atom."}, {"member": "TiN(111), with a full layer of O in the places of the next N, and H on one O in three: Ti from atom 72, with 6 bonds to N and O", "note": "The search was stopped before any trial had given a result, for want of computing time. It probably has to squeeze past another atom."}, {"member": "TiN(111), with a full layer of O in the places of the next N: Ti from atom 72, with 6 bonds to N and O", "note": "The search was stopped unfinished, for want of computing time. A kick of 13.21 eV took the Ti off, as Ti. The threshold may be much lower. It probably has to squeeze past another atom."}, {"member": "bare TiN(100): Ti from atom 48, with 5 bonds to N", "r²SCAN": 9.03}, {"member": "bare TiN(111), ending in Ti: Ti from atom 72, with 3 bonds to N", "note": "Its own record lists doubts.", "r²SCAN": 7.01}]}, {"quantity": "the frozen removal energy, in eV", "methods_and_checks": ["In VASP, on few k-points. The energy to take the kicked atoms far away with every atom frozen, theirs and the slab's, as single points on the r²SCAN structure. The slab and the free atoms are each neutral, and each the lowest that a few starting spins led to. The other methods start from r²SCAN's electronic states, and only rVV10 has long-range dispersion. Nothing relaxes, so it's more than a desorption energy. It can't be measured."], "members": [{"member": "TiN(111), with a full layer of F in the places of the next N: Ti from atom 72, with 6 bonds to F and N", "note": "Its own record lists doubts.", "r²SCAN": 6.79, "r²SCAN+rVV10": 7.11, "PBEsol": 8.34, "RPBE": 6.21}, {"member": "TiN(111), with a full layer of NH in the places of the next N: Ti from atom 72, with 6 bonds to N", "r²SCAN": 11.77, "r²SCAN+rVV10": 12.12, "PBEsol": 13.19, "RPBE": 11.04}, {"member": "TiN(111), with a full layer of O in the places of the next N, and H on one O in three: Ti from atom 72, with 6 bonds to N and O", "r²SCAN": 9.86, "r²SCAN+rVV10": 10.19, "PBEsol": 11.31, "RPBE": 9.12}, {"member": "TiN(111), with a full layer of O in the places of the next N: Ti from atom 72, with 6 bonds to N and O", "r²SCAN": 10.98, "r²SCAN+rVV10": 11.3, "PBEsol": 12.3, "RPBE": 10.1}, {"member": "bare TiN(100): Ti from atom 48, with 5 bonds to N", "r²SCAN": 9.31, "r²SCAN+rVV10": 9.62, "PBEsol": 10.83, "RPBE": 8.89}, {"member": "bare TiN(111), ending in Ti: Ti from atom 72, with 3 bonds to N", "note": "Its own record lists doubts.", "r²SCAN": 6.76, "r²SCAN+rVV10": 7.07, "PBEsol": 8.07, "RPBE": 6.44}], "agreement": {"margin": 0.1, "all methods": {"on_each_member's_sign": {"agree": 6, "disagree": 0}, "on_each_pair's_order": {"agree": 14, "disagree": 1}}, "r²SCAN+rVV10 against r²SCAN": {"on_each_member's_sign": {"agree": 6, "disagree": 0}, "on_each_pair's_order": {"agree": 14, "disagree": 0, "too_close_to_tell": 1}, "mean_difference": 0.323, "mean_absolute_difference_as_percent_of_the_mean_size": 3.5, "mean_absolute_difference_in_changes_between_members_as_percent_of_their_mean_size": 0.7}, "PBEsol against r²SCAN": {"on_each_member's_sign": {"agree": 6, "disagree": 0}, "on_each_pair's_order": {"agree": 14, "disagree": 0, "too_close_to_tell": 1}, "mean_difference": 1.43, "mean_absolute_difference_as_percent_of_the_mean_size": 15.4, "mean_absolute_difference_in_changes_between_members_as_percent_of_their_mean_size": 4.8}, "RPBE against r²SCAN": {"on_each_member's_sign": {"agree": 6, "disagree": 0}, "on_each_pair's_order": {"agree": 14, "disagree": 0, "too_close_to_tell": 1}, "mean_difference": -0.612, "mean_absolute_difference_as_percent_of_the_mean_size": 6.6, "mean_absolute_difference_in_changes_between_members_as_percent_of_their_mean_size": 10.2}}}]}